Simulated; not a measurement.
{"formula": "NaNpO2(CO3)", "space_group": "Pmn2_1", "property": "effective masses", "method": {"name": "r²SCAN without spin–orbit coupling or phonons, as the bare bands' conductivity masses, averaged over each edge's carriers at 300 K", "program": "The DFT code and BoltzTraP2 26.3.1"}, "notes": ["A carrier's mass is the harmonic mean over directions.", "The distance to the next band is the least at one k-point, among the states within 0.1 eV of the edge.", "A density-of-states mass is that of one band with both spins which would hold as many carriers.", "The moments are held in their order, which a real crystal may have lost at 300 K. Another order, even of nearly the same energy, can halve or double a heavy mass.", "Values are capped at 50 mₑ. A heavier mass is only rough, and the interpolation's noise can make it far too light.", "In reality an actinide's 5f bands are much changed by spin–orbit coupling and by correlation, which are left out, so the figures for any edge that is made of them are only a rough guide.", "Coordinates of k are in the reciprocal axes of the conventional cell.", "The remaining notes are on the crystal's structure and ground state.", "A partly filled 5f shell has several states in r²SCAN, and a calculation can end in one that is up to 0.1 eV per atom above the lowest, with another gap and another ranking of the magnetic orders.", "The ground state's moments on neptunium are the spins alone, without the orbital moments that spin–orbit coupling brings. The real moments on neptunium, and their order, may be quite different, or they may vanish.", "r²SCAN puts the filled 5f levels of neptunium too high and the empty ones too low, so the real gap may be much wider than r²SCAN's, as it was by 1.5 to 2 eV in our tests of three dioxides.", "r²SCAN can choose the wrong magnetic order, or give one to a crystal that really has none."], "caution": "Some of these results are doubtful; see the notes after them.", "values": {"electron_mass_mₑ": "over 50", "electron_masses_by_direction_mₑ": {"along a": 35, "along b": "over 50", "along c": "over 50"}, "electron_density_of_states_mass_mₑ": 18, "effective_density_of_conduction_states_at_300_K_per_cm3": 2e+21, "conduction_bottom_at": "zone-boundary point k = (0, 0.5, 0)", "distance_to_the_next_conduction_band_of_its_spin_eV": 0.0, "distance_to_the_conduction_bottom_of_the_other_spin_eV": 0.26, "hole_mass_mₑ": 14, "hole_masses_by_direction_mₑ": {"along b": 7.6, "along a": 13, "along c": "over 50"}, "hole_density_of_states_mass_mₑ": 9.3, "effective_density_of_valence_states_at_300_K_per_cm3": 7.2e+20, "valence_top_at": "zone-boundary point k = (0, 0.5, 0)", "distance_to_the_next_valence_band_of_its_spin_eV": 0.0, "distance_to_the_valence_top_of_the_other_spin_eV": 1.69}, "structure": {"cell": {"a": 4.89, "b": 4.385, "c": 10.602}, "sites": [["Na", "2a", 0, 0.2786, 0], ["Np", "2a", 0, 0.7662, 0.2551], ["C", "2a", 0, 0.85, 0.7518], ["O", "2a", 0, 0.1387, 0.7801], ["O", "2a", 0, 0.742, 0.4267], ["O", "2a", 0, 0.7802, 0.0819], ["O", "4b", 0.2322, 0.723, 0.7382]], "relaxed_in": "r²SCAN", "starting_structure": "a calculated one from the Materials Project"}, "ground_state": {"method": "r²SCAN", "program": "dft", "energy_above_hull_meV_per_atom": 0, "magnetic_order": "ferromagnetic", "kind_of_order_is_decided_in_this_method": false}, "notes_on_the_results": {"notes": ["Electrons, whose edge lies at the zone-boundary point k = (0, 0.5, 0): 34.6 mₑ along a, 51 along b and 2800 along c, with a harmonic mean of 61. Their density-of-states mass, that of one band with both spins which would hold as many carriers as all their valleys do, is 18.3 mₑ. Two bands of one spin meet at the edge. The other spin's edge lies about 0.26 eV higher.", "Holes, whose edge lies at the zone-boundary point k = (0, 0.5, 0): 7.63 mₑ along b, 12.7 along a and 30000 along c, with a harmonic mean of 14.3. Their density-of-states mass, that of one band with both spins which would hold as many carriers as all their valleys do, is 9.35 mₑ. Two bands of one spin meet at the edge. The other spin's edge lies about 1.69 eV lower.", "The gap of these bands, 1.74 eV, is well under HSE06's, 3.98, so their edges may be other states than the real ones, or have other shapes.", "The remaining notes are on the crystal's structure and ground state.", "The magnetic order is undecided, since the lowest states are too close to rank with confidence."], "on_the_method": {"known_error": "We have no test on magnets or on bands as narrow as its electrons' and holes', whose masses depend strongly on the functional, and whose real carriers often hop as small polarons."}}, "run_times": {"this_property": ["r²SCAN single point with band energies, 4 runs (16 atoms, 168 k-points, spin-polarised): from 41 s (bands at 54 k-points) to 77 s (bands at 320 k-points) on 16 vCPUs (AMD EPYC), summing to 4.0 min.", "BoltzTraP2, band interpolation and Boltzmann transport (16 atoms, 10 bands, 103 irreducible k-points): 5 s on 4 vCPUs (AMD EPYC).", "Together these used 64 vCPU-minutes."]}}